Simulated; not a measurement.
{"molecule": "Zr(OEt)3", "what": "The cross section and rate for the ionisation of triethoxozirconium by electrons, with its polarisability, in the gas", "formula": "C6H15O3Zr", "ligands": {"OEt": "ethoxo"}, "about": "Each species is calculated as one molecule in vacuum, in its lowest form found. Molecules are chosen to fill series, and some have never been made.", "series": ["The ions of M(OEt)3, in the gas", "The ions of ZrX3, in the gas", "The ions of ZrCl₃₋ₙ(OEt)ₙ, in the gas", "The ions of Zr(OEt)ₙ, in the gas"], "method": {"structure": "The lowest form found of the neutral, a doublet, from starts that the learned potential OrbMol-v2 proposed. It was relaxed in ωB97X-D3(BJ), in PySCF.", "cross_section": "The binary-encounter-Bethe (BEB) model of Kim and Rudd (Phys. Rev. A 50, 3954), a formula with no fitted constant, on the binding and kinetic energies of Hartree–Fock orbitals from PySCF 2.15.1. Those are in def2-TZVP. The level with the largest share (100%) of the orbital that ωB97X-D3(BJ)'s ion lacks is moved to ωB97M-V's vertical ionisation energy, as is any that lies above that, and the others keep Hartree–Fock's energies, which are often too deep. The rates depend strongly on those levels, so they're rougher than the peak. It's the total over all the ions that a collision gives, but leaves out excitation followed by autoionisation. Orbitals of like energies are listed together. Atoms beyond Ne have that basis uncontracted, and SBKJC core potentials, after Huo and Kim (Chem. Phys. Lett. 319, 576). Ionisation from those cores is left out.", "on_G₀W₀'s_levels": "The same sum, on ωB97X-D3(BJ)'s orbitals in that basis, with their binding energies from PySCF's G₀W₀ (density-fitted, by analytic continuation), and with no level moved. Each estimates a band of the photoelectron spectrum, without spin–orbit coupling, though beyond about 20 eV a real band often breaks up into satellites. Levels that DFT puts deeper than 40 eV only keep DFT's energies, and are marked so. A level's make-up is Löwdin's, in the free atoms' orbitals. Each spin has levels of its own, which only roughly stand for the ion's multiplets.", "dipole_and_polarisability": "ωB97M-V without its VV10 term, in PySCF, with all electrons in x2c-TZVPPall and diffuse functions. The polarisability is the electronic part alone, from the dipole in small static fields."}, "checks_against_measurements": ["On 1 measured peak cross section of a transition metal's compound, BEB on Hartree–Fock's levels is off by 0.30 Å² (2.0%), but that is too few to judge. BEB on G₀W₀'s levels is off by 9.7%.", "The rates, and the cross sections away from the peak, aren't checked.", "On 23 measured first photoelectron bands of transition metals' compounds (mostly closed shells), G₀W₀ is off by a mean of 0.25 eV (2.6%) and at most 0.7 eV, which passes the limit of 5% that was set beforehand. Their deeper levels aren't checked.", "On 16 measured polarisabilities (of hydrides, halides, three metallocenes and OsO4), ωB97M-V is off by a mean of 0.31 Å³ (3.6%), which passes the limit of 6% that was set beforehand, as do its trends. It had no case like this one, so this counts as unchecked."], "vertical_ionisation_energy_eV": {"ωB97M-V": 5.96, "PBE0-D3(BJ)": 5.97, "r²SCAN-D4": 5.97, "B2GP-PLYP-D3(BJ)": 5.9}, "Hartree–Fock_orbitals_[binding_eV,kinetic_eV,electrons]": [[7.0, 27.0, 1, "moved to the ionisation energy"], [11.4, 50.8, 3], [11.4, 54.8, 1], [11.7, 45.3, 4], [11.9, 50.8, 4], [14.1, 33.1, 12], [15.4, 44.0, 3], [15.8, 42.9, 3], [16.9, 43.0, 4], [17.2, 29.2, 6], [17.3, 42.4, 2], [22.3, 40.3, 6], [27.0, 40.4, 6], [34.6, 68.2, 4], [35.5, 70.2, 2], [39.6, 42.0, 1], [41.6, 42.0, 5], [68.1, 27.6, 2], [305.9, 436.0, 12], [558.4, 794.4, 6]], "BEB_cross_section_Å²": {"8 eV": 0.518, "10 eV": 0.958, "12 eV": 1.44, "15 eV": 3.38, "20 eV": 8.34, "30 eV": 16.1, "50 eV": 23.0, "70 eV": 24.8, "100 eV": 24.6, "200 eV": 20.0, "500 eV": 12.0, "1000 eV": 7.32}, "its_peak": {"eV": 80, "Å²": 25.0}, "BEB_rate_coefficient_for_Maxwellian_electrons_m³_per_s": {"kT = 2 eV": {"value": 1.3e-15, "with_the_methods'_highest_and_lowest_ionisation_energies": [1.3e-15, 1.4e-15]}, "kT = 3 eV": {"value": 6.5e-15, "with_the_methods'_highest_and_lowest_ionisation_energies": [6.5e-15, 6.7e-15]}, "kT = 5 eV": {"value": 3.4e-14, "with_the_methods'_highest_and_lowest_ionisation_energies": [3.4e-14, 3.4e-14]}, "kT = 10 eV": {"value": 1.7e-13, "with_the_methods'_highest_and_lowest_ionisation_energies": [1.7e-13, 1.7e-13]}}, "on_G₀W₀'s_levels": {"G₀W₀_levels_[binding_eV,kinetic_eV,electrons,make-up]": [[6.0, 26.3, 1, "63% Zr 4d, 35% Zr 5s"], [10.0, 58.8, 2, "74% O 2p"], [10.1, 52.3, 2, "68% O 2p"], [10.5, 50.9, 8, "57% O 2p"], [13.2, 33.6, 10, "47% C 2p, 35% H 1s"], [13.5, 31.8, 2, "50% C 2p, 37% H 1s"], [14.1, 42.8, 4, "56% C 2p, 29% O 2p"], [14.4, 41.7, 2, "50% C 2p, 32% O 2p"], [15.4, 44.3, 2, "38% C 2p, 35% O 2p"], [15.7, 43.3, 4, "38% O 2p, 36% C 2p"], [15.9, 28.4, 6, "57% C 2p, 24% H 1s"], [20.0, 41.9, 4, "30% H 1s, 30% C 2s"], [20.2, 41.5, 2, "31% C 2s, 30% H 1s"], [23.7, 42.0, 6, "49% C 2s, 26% H 1s"], [29.6, 69.4, 6, "58% O 2s"], [35.5, 41.6, 1, "99% Zr 4p"], [36.6, 41.0, 5, "91% Zr 4p"], [60.0, 27.7, 2, "97% Zr 4s", "DFT's"], [280.0, 435.5, 12, "99% C 1s", "DFT's"], [522.3, 793.8, 6, "100% O 1s", "DFT's"]], "BEB_cross_section_Å²": {"8 eV": 0.507, "10 eV": 0.952, "12 eV": 2.17, "15 eV": 4.91, "20 eV": 11.0, "30 eV": 19.7, "50 eV": 27.1, "70 eV": 28.8, "100 eV": 28.2, "200 eV": 22.7, "500 eV": 13.5, "1000 eV": 8.19}, "its_peak": {"eV": 76, "Å²": 28.9}, "BEB_rate_coefficient_for_Maxwellian_electrons_m³_per_s": {"kT = 2 eV": 1.6e-15, "kT = 3 eV": 8.4e-15, "kT = 5 eV": 4.4e-14, "kT = 10 eV": 2.1e-13}, "agreement": "Its first level, at 6.01 eV, is 1% above ωB97M-V's vertical ionisation energy. Its peak is 16% above that on Hartree–Fock's levels, and its rate at kT = 3 eV is 29% above theirs."}, "in_ωB97M-V": {"dipole_moment_D": 0.4, "mean_polarisability_Å³": 21.8}, "atoms_in_ωB97X-D3(BJ)_Å": "Zr 0.000 0.000 0.000; C 2.229 -0.519 -3.364; C 1.616 -1.571 -2.450; O 0.917 -0.981 -1.388; H 1.444 0.128 -3.788; H 2.776 -0.992 -4.195; H 2.932 0.117 -2.803; H 0.924 -2.216 -3.023; H 2.406 -2.227 -2.042; C -2.005 -0.442 3.518; C -1.626 -1.500 2.492; O -0.935 -0.942 1.407; H -2.653 0.323 3.062; H -1.104 0.057 3.909; H -2.546 -0.895 4.365; H -0.993 -2.275 2.962; H -2.533 -2.009 2.117; C 0.905 3.596 -1.550; C 0.178 3.309 -0.244; O 0.035 1.931 -0.030; H 0.348 3.174 -2.402; H 1.014 4.681 -1.709; H 1.910 3.144 -1.539; H 0.732 3.749 0.605; H -0.823 3.778 -0.254", "run_times": ["ωB97X-D3(BJ) relaxations of a neutral species, with its vibrations, and its single points in four functionals and with spin–orbit coupling, and its ions at that structure, its Hartree–Fock orbitals and its dipole in small fields, in PySCF (25 atoms): 8,661 s on 16 vCPUs (Intel Xeon).", "ωB97X-D3(BJ) single points of a neutral and its cation, with the neutral's Hartree–Fock orbitals and G0W0 levels, in PySCF (25 atoms): 393 s on 16 vCPUs (AMD EPYC)."]}